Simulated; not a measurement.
{"series": "Guests making the same hops into vacancies of amorphous Ru₈₀P₂₀, in which only the guest changes", "guest": "Ti", "host": "amorphous Ru₈₀P₂₀", "what": "One Ti atom on a site of Ru, hopping into a vacancy of that site's element beside it. A real glass needn't diffuse by vacancies, which can close up, above all when it's warm.", "method": "Plane-wave PAW DFT in our DFT code, in neutral cells at the host's own lattice, with a Gaussian smearing of 0.1 eV and no vibrational terms. r²SCAN relaxed the atoms to about 0.025 eV/Å, and ran climbing-image elastic bands to 0.06, at the one k-point (¼, ¼, ¼) and without the program's default test that a top has only one unstable direction. Its energies are single points with a search for lower electronic states, on a shifted 2×2×2 mesh, with a smooth cutoff centred on 510 eV, and are extrapolated to no smearing. PBEsol and RPBE have the same structures, scaled to the host's volume in that functional, with no relaxation or search of their own, so a very low barrier can come out negative. They start from r²SCAN's state, or for a foreign guest from V to Ni afresh, with a moment on it.", "search": "The learned potential PET-MAD-S 1.6 tried 96 random vacancies, each with up to three of its nearest like atoms. 89 stayed open at both ends of a hop with a barrier, and each took its easiest such hop. r²SCAN ran 12 of them for the host's own atom, and these are among those that it confirmed. So they aren't a fair sample of all its sites, and probably favour that atom over a guest. A guest starts from that atom's band. The potential also relaxed three bowed paths for it, and r²SCAN ran the lowest that went another way, if that was about as low. Other neighbours' hops, and the vacancy's way back round the guest, weren't tried.", "definitions": "The substitution energy is that of exchanging a host atom for the guest, with both elements as reservoirs. It and the binding count from any lower state to which the host relaxed once its atom was put back (host_settled_by_eV). A vacancy's formation energy is against its own element too. The binding is positive where the guest makes the vacancy cheaper to form. The barrier is the path's top over its start. The activation over the host's own atom is the guest's barrier, less that atom's on the same hop and less the binding. An element's reference is its crystal, relaxed in each functional: hexagonal close-packed Ti; hexagonal close-packed Ru. A rate is (kT/h) exp(−barrier/kT), with that prefactor assumed, for a guest that is already at the start. It ignores the hop back, and so is no rate of diffusion. Neighbours lie within 0.45 Å of the sum of the two covalent radii. Charges and volumes are Bader's, and are null where the program warned of unstable basins at or beside the guest, and for Be, whose charges proved erratic. Moments are Hirshfeld's, and in a host that is otherwise no magnet a small one on the cell alone may be an artefact. atoms_near lists those within 3.6 Å of the guest, by their x, y and z from it in Å. band is at the one k-point, and gives each image's distance of the guest from its start in Å, and its energy in eV. Of the other bands, an unfinished one was usually stopped as too high, so its top is no saddle, and one to no well ends under 0.05 eV below its top. band's_warnings are the program's own codes. estimated_change_at_a_relaxed_volume_eV comes from the pressures and the bulk modulus, and isn't included in any value.", "lab_check": "This missed its check. In 16 cases in Pd–Cu–Si and Fe–Ni–B glasses, changes between guests in the main method's mean activation over the host's own atom were set against those in measured activation energies of diffusion (as tabulated by Faupel et al., Rev. Mod. Phys., 2003). They were off by a mean of 0.92 eV, or 105% of their measured size, and 20 of the 45 over 0.3 eV had the right sign. No barrier, binding, substitution energy or vacancy's energy was checked by itself.", "known_errors": "Sites differ, and one guest's barriers in one host scatter by a median 60% of their mean. A missed path leaves a barrier too high. Twice as many bowed paths from another seed moved 48 barriers by a mean of 0.000 eV (0.0% of their mean size). Going from the one k-point to the mesh moved 1309 barriers of voids and vacancies by a mean of 0.05 eV (5% of their mean size), and a 3×3×3 mesh then moved 16 voids' barriers by a mean of 0.02 eV (1% of their mean size). VASP's r²SCAN, on the same structures, differed from 23 barriers by a mean of 0.005 eV (0.5% of their mean size). The test of a top's order left 13 voids' barriers unchanged, 12 of them in metallic glasses. Three more, in trial cells of nitrides, gave no comparison, as the repeat found a lower start. No larger cell was tried.", "the_host": {"cells": "3 periodic cells with no surface, chosen from four or five for a low energy and no strong Bragg peak, though so small a cell can be partly ordered or demixed. Learned potentials quenched them from the melt (NEP89, under 1 GPa, at about 2 and 40 K/ps). The learned PET-MAD-S 1.6 annealed each briefly and kept whichever of 500 or more local disturbances, swaps of unlike atoms among them, lowered it, and r²SCAN relaxed it to about zero stress. Such a glass can still settle further, and a deposited film can be more porous, less pure or crystalline.", "atoms_in_a_cell": {"P": 20, "Ru": 80}, "in_r²SCAN_without_spin": {"density_g_cm3": 10.66, "one_cell's_rough_bulk_modulus_GPa": 290, "states_at_the_Fermi_level_per_eV_and_atom": 0.82, "mean_Bader_charges_e": {"P": -0.18, "Ru": 0.04}}}, "over_the_hops": {"on_Ru_sites": {"substitution_energy_eV": {"count": 4, "mean": {"r²SCAN": -1.91, "PBEsol": -1.8, "RPBE": -1.71}, "r²SCAN's_range": [-2.02, -1.73], "r²SCAN's_standard_error": 0.07, "methods'_agreement_beyond_0.05_eV": {"on_each_member's_sign": {"agree": 4, "disagree": 0}, "on_each_pair's_order": {"agree": 5, "disagree": 0, "too_close_to_tell": 1}}}, "binding_to_the_vacancy_eV": {"count": 4, "mean": {"r²SCAN": 0.2, "PBEsol": 0.21, "RPBE": 0.18}, "r²SCAN's_range": [0.01, 0.49], "r²SCAN's_standard_error": 0.11, "methods'_agreement_beyond_0.05_eV": {"on_each_member's_sign": {"agree": 3, "disagree": 0, "too_close_to_tell": 1}, "on_each_pair's_order": {"agree": 5, "disagree": 0, "too_close_to_tell": 1}}}, "barrier_eV": {"count": 4, "mean": {"r²SCAN": 0.39, "PBEsol": 0.29, "RPBE": 0.34}, "r²SCAN's_range": [0.19, 0.53], "r²SCAN's_standard_error": 0.08, "methods'_agreement_beyond_0.05_eV": {"on_each_member's_sign": {"agree": 3, "disagree": 0, "too_close_to_tell": 1}, "on_each_pair's_order": {"agree": 5, "disagree": 0, "too_close_to_tell": 1}}}, "activation_over_the_host's_own_atom_eV": {"count": 4, "mean": {"r²SCAN": -0.79, "PBEsol": -0.87, "RPBE": -0.76}, "r²SCAN's_range": [-0.15], "r²SCAN's_standard_error": 0.23, "methods'_agreement_beyond_0.05_eV": {"on_each_member's_sign": {"agree": 4, "disagree": 0}, "on_each_pair's_order": {"agree": 5, "disagree": 0, "too_close_to_tell": 1}}}}}, "hops": [{"hop": 1, "cell": 1, "between_sites_of": "Ru", "barrier_eV": {"r²SCAN": 0.51, "PBEsol": 0.44, "RPBE": 0.43}, "end_over_start_eV": {"r²SCAN": 0.33, "PBEsol": 0.25, "RPBE": 0.24}, "substitution_energy_eV": {"r²SCAN": -2.01, "PBEsol": -1.87, "RPBE": -1.79}, "binding_to_the_vacancy_eV": {"r²SCAN": 0.09, "PBEsol": 0.08, "RPBE": 0.08}, "activation_over_the_host's_own_atom_eV": {"PBEsol": -1.42, "RPBE": -1.22}, "barrier_of_the_host's_own_atom_eV": {"PBEsol": 1.78, "RPBE": 1.57}, "vacancy's_formation_energy_with_no_guest_eV": {"r²SCAN": 1.56, "PBEsol": 1.79, "RPBE": 1.5}, "log10_of_the_hop's_rate_per_s": {"100 °C": {"r²SCAN": 6.0, "PBEsol": 6.9, "RPBE": 7.0, "spread": 1.0}, "400 °C": {"r²SCAN": 9.3, "PBEsol": 9.8, "RPBE": 9.9, "spread": 0.6}}, "in_r²SCAN": {"with_no_vacancy": {"distance_from_the_site_Å": 0.3, "neighbours": {"P": {"count": 1, "shortest_Å": 2.57, "mean_Å": 2.57}, "Ru": {"count": 11, "shortest_Å": 2.57, "mean_Å": 2.77}}, "charge_e": 1.47, "volume_Å³": 9.0, "moment_μB": 0.0}, "at_the_start": {"neighbours": {"P": {"count": 1, "shortest_Å": 2.6, "mean_Å": 2.6}, "Ru": {"count": 10, "shortest_Å": 2.56, "mean_Å": 2.77}}, "charge_e": 1.46, "volume_Å³": 9.6, "moment_μB": 0.0, "atoms_near": "Ru 1.41 0.36 2.11; Ru -1.79 1.64 0.84; Ru 1.82 -1.83 0.24; Ru -0.84 1.87 -1.59; P 0.67 -1.74 -1.82; Ru -0.65 -2.50 0.78; Ru -1.30 -0.61 -2.38; Ru -2.67 -0.92 0.08; Ru -1.28 -0.25 2.63; Ru 2.92 0.77 -0.16; Ru 1.44 1.70 -2.23; P -0.08 2.04 2.53"}, "at_the_top": {"neighbours": {"P": {"count": 2, "shortest_Å": 2.83, "mean_Å": 2.95}, "Ru": {"count": 11, "shortest_Å": 2.46, "mean_Å": 2.97}}, "charge_e": 1.47, "volume_Å³": 10.1, "moment_μB": 0.0, "atoms_near": "Ru 0.94 0.55 -2.20; Ru 0.33 -0.97 2.37; Ru -2.45 0.26 0.85; Ru 2.50 -0.61 0.59; Ru -1.71 0.99 -1.78; P -0.02 -2.42 -1.47; P -0.96 0.79 2.80; Ru 1.04 -2.84 0.56; Ru 2.30 2.09 -0.10; Ru -2.11 -1.55 -1.96; P 0.46 3.21 0.69; Ru 1.95 1.23 2.47; Ru 2.22 -1.75 -1.93; Ru -1.86 2.92 0.22; Ru -1.42 -3.06 1.08; Ru 0.22 3.14 -1.72"}, "moving_most_across_the_top": "the guest", "at_the_end": {"neighbours": {"P": {"count": 2, "shortest_Å": 2.54, "mean_Å": 2.57}, "Ru": {"count": 10, "shortest_Å": 2.54, "mean_Å": 2.77}}, "charge_e": 1.46, "volume_Å³": 9.4, "moment_μB": 0.0}, "jump_Å": 2.35, "neighbours_left_behind": 6, "other_atoms_that_moved_over_1_Å": [], "band": [[0.0, 0.0], [0.2, 0.24], [0.5, 0.23], [1.6, 0.5], [2.3, -0.2], [2.3, 0.05], [2.4, -0.05], [2.4, 0.08], [2.4, 0.39]], "band_ended_unconverged_with_forces_eV_Å": {"at_its_top": 0.009, "largest": 0.158}, "moved_with_spin": false, "rise_in_the_cell's_pressure_from_start_to_top_GPa": 0.18, "estimated_change_at_a_relaxed_volume_eV": {"barrier": 0.0}}}, {"hop": 2, "cell": 1, "between_sites_of": "Ru", "barrier_eV": {"r²SCAN": 0.19, "PBEsol": 0.04, "RPBE": 0.1}, "end_over_start_eV": {"r²SCAN": -0.04, "PBEsol": -0.14, "RPBE": -0.09}, "substitution_energy_eV": {"r²SCAN": -1.87, "PBEsol": -1.75, "RPBE": -1.68}, "binding_to_the_vacancy_eV": {"r²SCAN": 0.49, "PBEsol": 0.47, "RPBE": 0.45}, "activation_over_the_host's_own_atom_eV": {"r²SCAN": -0.87, "PBEsol": -0.93, "RPBE": -0.84}, "barrier_of_the_host's_own_atom_eV": {"r²SCAN": 0.57, "PBEsol": 0.5, "RPBE": 0.5}, "vacancy's_formation_energy_with_no_guest_eV": {"r²SCAN": 1.53, "PBEsol": 1.74, "RPBE": 1.46}, "log10_of_the_hop's_rate_per_s": {"100 °C": {"r²SCAN": 10.3, "PBEsol": 12.3, "RPBE": 11.5, "spread": 2.0}, "400 °C": {"r²SCAN": 11.7, "PBEsol": 12.8, "RPBE": 12.4, "spread": 1.1}}, "in_r²SCAN": {"with_no_vacancy": {"distance_from_the_site_Å": 0.1, "neighbours": {"Ru": {"count": 11, "shortest_Å": 2.5, "mean_Å": 2.73}}, "charge_e": 1.45, "volume_Å³": 9.2, "moment_μB": 0.0}, "at_the_start": {"neighbours": {"P": {"count": 1, "shortest_Å": 3.04, "mean_Å": 3.04}, "Ru": {"count": 10, "shortest_Å": 2.57, "mean_Å": 2.79}}, "charge_e": 1.49, "volume_Å³": 10.3, "moment_μB": 0.0, "cell's_moment_μB": 0.6, "atoms_near": "Ru -1.93 1.68 -0.27; Ru 0.08 1.58 -2.12; Ru -0.70 -2.50 -0.73; Ru 0.63 -1.99 1.72; Ru -1.79 -0.24 -2.01; Ru -1.11 -0.24 2.49; Ru 1.54 0.45 2.24; Ru -0.43 2.24 1.71; P 1.51 -0.17 -2.64; Ru 1.69 2.57 -0.19; Ru -3.01 -0.56 0.50; Ru 1.64 -2.34 -2.16"}, "at_the_top": {"neighbours": {"P": {"count": 1, "shortest_Å": 2.62, "mean_Å": 2.62}, "Ru": {"count": 11, "shortest_Å": 2.61, "mean_Å": 3.0}}, "charge_e": 1.51, "volume_Å³": 10.7, "moment_μB": 0.0, "atoms_near": "Ru -0.48 -1.71 1.92; P 0.29 0.07 -2.60; Ru 0.44 0.74 2.48; Ru -1.07 1.76 -1.76; Ru 0.56 2.75 0.12; Ru 0.54 -2.04 -1.94; Ru -1.75 -2.28 -0.43; Ru 2.36 -0.84 1.71; P 0.34 -3.18 0.20; Ru -2.88 -0.10 -1.59; Ru 1.74 1.85 -2.11; Ru -2.91 1.74 0.21; Ru -2.20 0.04 2.69; Ru 2.54 -2.52 -0.32"}, "moving_most_across_the_top": "the guest", "at_the_end": {"neighbours": {"P": {"count": 1, "shortest_Å": 2.58, "mean_Å": 2.58}, "Ru": {"count": 12, "shortest_Å": 2.58, "mean_Å": 2.95}}, "charge_e": 1.51, "volume_Å³": 10.4, "moment_μB": 0.0}, "jump_Å": 2.14, "neighbours_left_behind": 5, "other_atoms_that_moved_over_1_Å": [], "band": [[0.0, 0.0], [0.3, 0.06], [0.7, 0.12], [1.2, 0.18], [1.6, 0.08], [2.0, -0.04], [2.1, -0.08]], "moved_with_spin": false, "rise_in_the_cell's_pressure_from_start_to_top_GPa": -0.76, "estimated_change_at_a_relaxed_volume_eV": {"barrier": -0.02}}}, {"hop": 3, "cell": 2, "between_sites_of": "Ru", "barrier_eV": {"r²SCAN": 0.53, "PBEsol": 0.43, "RPBE": 0.51}, "end_over_start_eV": {"r²SCAN": 0.28, "PBEsol": 0.33, "RPBE": 0.3}, "substitution_energy_eV": {"r²SCAN": -2.02, "PBEsol": -1.94, "RPBE": -1.84}, "binding_to_the_vacancy_eV": {"r²SCAN": 0.01, "PBEsol": 0.05, "RPBE": 0.02}, "activation_over_the_host's_own_atom_eV": {"r²SCAN": -0.15, "PBEsol": -0.27, "RPBE": -0.13}, "barrier_of_the_host's_own_atom_eV": {"r²SCAN": 0.67, "PBEsol": 0.65, "RPBE": 0.62}, "vacancy's_formation_energy_with_no_guest_eV": {"r²SCAN": 1.16, "PBEsol": 1.36, "RPBE": 1.12}, "log10_of_the_hop's_rate_per_s": {"100 °C": {"r²SCAN": 5.7, "PBEsol": 7.0, "RPBE": 6.0, "spread": 1.3}, "400 °C": {"r²SCAN": 9.2, "PBEsol": 9.9, "RPBE": 9.3, "spread": 0.7}}, "in_r²SCAN": {"with_no_vacancy": {"distance_from_the_site_Å": 0.3, "neighbours": {"P": {"count": 2, "shortest_Å": 2.53, "mean_Å": 2.66}, "Ru": {"count": 12, "shortest_Å": 2.53, "mean_Å": 2.87}}, "charge_e": 1.48, "volume_Å³": 9.3, "moment_μB": 0.0}, "at_the_start": {"neighbours": {"P": {"count": 2, "shortest_Å": 2.54, "mean_Å": 2.65}, "Ru": {"count": 11, "shortest_Å": 2.47, "mean_Å": 2.87}}, "charge_e": 1.47, "volume_Å³": 9.8, "moment_μB": 0.0, "atoms_near": "Ru -1.43 -1.78 0.94; P 1.28 2.19 -0.19; Ru -1.98 1.23 -1.24; Ru 1.53 -2.04 1.00; P -2.21 -1.16 -1.18; Ru 0.12 -2.41 -1.45; Ru 2.85 0.15 0.02; Ru -0.82 2.66 0.67; Ru 1.29 1.52 2.10; Ru -0.25 -0.55 2.88; Ru -0.70 -0.39 -2.87; Ru -2.60 0.77 1.27; P -0.94 1.59 2.79; Ru -0.05 2.09 -2.66"}, "at_the_top": {"neighbours": {"P": {"count": 3, "shortest_Å": 2.6, "mean_Å": 2.8}, "Ru": {"count": 10, "shortest_Å": 2.36, "mean_Å": 2.89}}, "charge_e": 1.45, "volume_Å³": 9.7, "moment_μB": 0.0}, "moving_most_across_the_top": "the guest", "at_the_end": {"neighbours": {"P": {"count": 3, "shortest_Å": 2.54, "mean_Å": 2.67}, "Ru": {"count": 9, "shortest_Å": 2.38, "mean_Å": 2.82}}, "charge_e": 1.45, "volume_Å³": 9.4, "moment_μB": 0.0}, "jump_Å": 2.52, "neighbours_left_behind": 8, "other_atoms_that_moved_over_1_Å": [], "band": [[0.0, 0.0], [0.5, 0.17], [1.0, 0.31], [1.3, 0.37], [1.8, 0.5], [2.2, 0.42], [2.4, 0.38], [2.5, 0.36]], "moved_with_spin": false, "rise_in_the_cell's_pressure_from_start_to_top_GPa": -0.44, "estimated_change_at_a_relaxed_volume_eV": {"barrier": -0.02}}}, {"hop": 4, "cell": 3, "between_sites_of": "Ru", "barrier_eV": {"r²SCAN": 0.31, "PBEsol": 0.26, "RPBE": 0.31}, "end_over_start_eV": {"r²SCAN": -0.8, "PBEsol": -0.92, "RPBE": -0.76}, "substitution_energy_eV": {"r²SCAN": -1.73, "PBEsol": -1.65, "RPBE": -1.55}, "binding_to_the_vacancy_eV": {"r²SCAN": 0.2, "PBEsol": 0.21, "RPBE": 0.18}, "activation_over_the_host's_own_atom_eV": {"r²SCAN": -0.88, "PBEsol": -0.87, "RPBE": -0.84}, "barrier_of_the_host's_own_atom_eV": {"r²SCAN": 1.0, "PBEsol": 0.92, "RPBE": 0.97}, "vacancy's_formation_energy_with_no_guest_eV": {"r²SCAN": 1.51, "PBEsol": 1.84, "RPBE": 1.46}, "log10_of_the_hop's_rate_per_s": {"100 °C": {"r²SCAN": 8.7, "PBEsol": 9.4, "RPBE": 8.7, "spread": 0.7}, "400 °C": {"r²SCAN": 10.8, "PBEsol": 11.2, "RPBE": 10.8, "spread": 0.4}}, "in_r²SCAN": {"with_no_vacancy": {"distance_from_the_site_Å": 0.2, "neighbours": {"P": {"count": 2, "shortest_Å": 2.56, "mean_Å": 2.72}, "Ru": {"count": 11, "shortest_Å": 2.4, "mean_Å": 2.76}}, "charge_e": 1.45, "volume_Å³": 8.8, "moment_μB": 0.0}, "at_the_start": {"neighbours": {"P": {"count": 2, "shortest_Å": 2.54, "mean_Å": 2.59}, "Ru": {"count": 10, "shortest_Å": 2.42, "mean_Å": 2.83}}, "charge_e": 1.48, "volume_Å³": 9.5, "moment_μB": 0.0, "atoms_near": "Ru -0.95 2.20 -0.34; Ru -0.62 -0.97 -2.25; P 1.63 -1.11 1.60; Ru -0.66 -0.57 2.42; P -2.26 0.38 -1.30; Ru 1.36 -2.19 -0.77; Ru 1.85 2.14 -0.20; Ru -2.70 0.40 0.90; Ru 0.57 1.41 -2.46; Ru 2.75 0.08 -1.40; Ru 1.69 1.18 2.38; Ru -1.09 2.02 2.26; Ru 0.36 -3.02 1.79"}, "at_the_top": {"neighbours": {"P": {"count": 2, "shortest_Å": 2.58, "mean_Å": 2.62}, "Ru": {"count": 9, "shortest_Å": 2.42, "mean_Å": 2.89}}, "charge_e": 1.48, "volume_Å³": 9.8, "moment_μB": 0.0, "atoms_near": "Ru -0.08 0.24 2.41; Ru -0.13 -0.24 -2.44; P -1.81 1.18 -1.41; Ru 2.05 -1.31 -0.93; Ru -2.19 1.19 0.84; P 2.18 -0.18 1.52; Ru -0.28 2.67 -0.35; Ru 1.06 -2.17 1.70; Ru 1.21 2.00 -2.46; Ru -2.40 -0.94 2.23; P 0.60 -2.42 -2.38; Ru -1.53 -2.64 -1.66; Ru -1.48 -3.08 0.97"}, "moving_most_across_the_top": "the guest", "at_the_end": {"neighbours": {"P": {"count": 3, "shortest_Å": 2.8, "mean_Å": 2.92}, "Ru": {"count": 12, "shortest_Å": 2.48, "mean_Å": 2.86}}, "charge_e": 1.49, "volume_Å³": 9.1, "moment_μB": 0.0}, "jump_Å": 2.12, "neighbours_left_behind": 5, "other_atoms_that_moved_over_1_Å": [], "band": [[0.0, 0.0], [0.0, 0.01], [0.1, 0.0], [0.2, -0.04], [0.5, 0.02], [1.0], [1.5, -0.2], [2.0, -0.79], [2.1, -0.95], [2.1, -0.91], [2.1, -0.91]], "band's_warnings": ["neb_end_point"], "moved_with_spin": false, "rise_in_the_cell's_pressure_from_start_to_top_GPa": -0.22, "estimated_change_at_a_relaxed_volume_eV": {"barrier": -0.01}}}], "run_times": ["r²SCAN relaxations and elastic bands in our DFT code, for a hop into a vacancy, 4 runs (99 atoms): 25 to 40 s each on one H200.", "searches for lower electronic states, and single points in r²SCAN, PBEsol and RPBE, in our DFT code, 6 runs (99 to 100 atoms): 35 to 132 s each on one H200.", "a search for paths on the learned potential PET-MAD-S 1.6, 4 runs (99 atoms): 396 to 978 s each on 4 vCPUs (AMD EPYC, Intel Xeon).", "r²SCAN relaxations and elastic bands in our DFT code, for a hop into a vacancy, 4 runs (99 atoms): 25 to 61 s each on one H100.", "searches for lower electronic states, and single points in r²SCAN, PBEsol and RPBE, in our DFT code, 9 runs (99 to 100 atoms): 36 to 110 s each on one H100.", "r²SCAN relaxations in our DFT code, of a guest on the host's site, 4 runs (100 atoms): 100 to 230 s each on 8 vCPUs (AMD EPYC, Intel Xeon).", "r²SCAN relaxation of an element's crystal in our DFT code, 2 runs (2 atoms): 12 s each on 8 vCPUs (AMD EPYC).", "PBEsol relaxation of an element's crystal in our DFT code, 2 runs (2 atoms): 8 to 9 s each on 8 vCPUs (AMD EPYC).", "RPBE relaxation of an element's crystal in our DFT code, 2 runs (2 atoms): 8 s each on 8 vCPUs (AMD EPYC)."]}